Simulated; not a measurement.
{"property": "capture of carriers at a defect's level", "host": "SiGe, ordered as zinc blende (the real alloy is random)", "formula": "SiGe", "space_group": "F-43m", "defect": "Pt on a site of Si", "symbol": "Pt_Si", "level": "(-1/-2)", "series": ["Capture at the levels of Pt_Si in SiGe, ordered as zinc blende (the real alloy is random)", "Capture at the (-1/-2) level of Pt_Si in SiGe, ordered as zinc blende (the real alloy is random), alone and with a neighbouring defect", "Capture at the (-1/-2) level of defects on a site of Si in SiGe, ordered as zinc blende (the real alloy is random)", "Capture at the (-1/-2) level of Pt on a group-IV site, in several hosts"], "method": "Every value is calculated by DFT, and not measured, in our plane-wave PAW DFT code. Each is under its method's name: the screened hybrid HSE06; DD-r²SCAN, which is r²SCAN with a share of 1/ε∞ = 0.081 of unscreened exact exchange; the middle-range hybrid HISS; or plain r²SCAN, whose gap is too narrow. The cell has 216 sites, on r²SCAN's lattice, with a shifted 2×2×2 k-mesh and smooth cutoffs centred on 360 eV (HSE06 and HISS) and 570 eV (DD-r²SCAN and r²SCAN). The defect's runs and the band edges take large frozen cores for Ge. Each charge's start came from a search of many sites, shapes and spins in r²SCAN and HSE06. HSE06 relaxed those starts. To find two states that a downhill path joins, one charge's structure is then given the other charge and relaxed. Each method relaxed both states at those spins, and followed each along the line through the minima, with closed shells kept unpolarised. Lower electronic states were searched for at both minima's structures, and not at the other points. The points take a looser SCF tolerance than the default, which moved a test's energy by under 0.2 meV. Where the carrier leaves its orbital on the defect, the difference of the two curves is extended as a straight line. Levels have Kumagai and Oba's correction (Phys. Rev. B 89, 195205), and count from that method's own band edges. Cross-sections follow Alkauskas, Yan and Van de Walle (Phys. Rev. B 90, 075202), on each method's anharmonic curves. All take HSE06's electron–phonon coupling with the bands within 26 meV of the edge, uncorrected for the cell's charge, and a point charge's Sommerfeld factor at HSE06's harmonic mean mass. That analysis is by our own code. There is no spin–orbit coupling, dispersion term, vibrational entropy or narrowing of the gap by vibrations.", "lab_check": {"result": "This kind missed most of the marks that were set before it was compared with measurements. Only its levels passed. The figures are HSE06's, mostly for Si, Ge and GaN, and no gate oxide or silicon nitride was checked.", "levels": "Passed in HSE06 and DD-r²SCAN, and missed in the other two. 55 of 57 were found, and missed by 0.13 eV on average (10% of the gap), and by up to 0.67. DD-r²SCAN's missed by 0.13, HISS's by 0.18 and r²SCAN's by 0.28. Differences within a host missed by 0.14 eV, which is 90% of their mean size, though those over 0.2 eV had the right sign in 93% of pairs. The only three in oxides (Ga₂O₃ and ZnO) were all about 0.4 eV too shallow (34 to 71% of their depth). HSE06's gaps of GaN and AlN are 8% too narrow, and the other hybrids' 5 to 16% too wide. Oxides' gaps may be further off.", "relaxation_energies": "Missed. 20 were too large by 0.17 eV on average (53% of the measured mean), as an offset and not a factor, and the other hybrids' were larger still. In GaN about 0.07 eV of that comes from how the measured ones are defined. Changes within a host were good to 28%, and those over 0.1 eV had the right sign in 96% of pairs. Ten phonon energies were 37% too low, largely as they leave out the ions beyond the cell.", "light": "Missed. All 16 energies were too low, by 0.45 eV on average (17%; DD-r²SCAN's missed by 12% and HISS's by 11%) and by up to 1.3 in ZnO, though changes over 0.2 eV within a host all had the right sign. Ten widths in GaN were within 11% on average, but their order was unreliable.", "cross_sections": "Missed badly. 30 of 44 got a value. The 16 that release under three times their relaxation energy were off by a median factor of 10, and by up to 10⁵. The other 14 were off by a median factor of about 6,000, and by up to 10¹⁰ or more, nearly all too low, as were all 7 at attractive centres.", "barriers": "Missed. The cross-sections' own had a value for only 11, which missed by 0.02 eV on average, or as much as their size. Of the 16 classical barriers on the curves, 8 were under 0.1 eV, and the rest were 0.12 to 2.3 eV. So a high barrier or a small cross-section here doesn't show that the real capture is slow."}, "known_error": "A random sample, of 69 levels of 25 defects, was repeated in HSE06 in a cell about twice as large, at one k-point. In gaps over 2 eV the levels moved by 0.3% of the gap on average, the relaxation energies by 1.5% of their mean and the barriers by 5% of theirs. In narrower gaps those were 1.3%, 7% and 27%, the last mostly in a few cases. Cross-sections typically moved under twofold, but at worst by over 10⁵ (in Ge). By the later, fuller set of those repeats, about one in nine distances between the minima, and one in seven Huang–Rhys factors, moved by 10% or more. Searching 26 crossings in all coordinates changed their barriers by about 20% of their mean, and lowered 5 by over 0.1 eV. In a small cell, VASP's HSE06 repeated 172 sums of the two relaxation energies to 0.3% of their mean in the wider gaps, and to 0.5% in the narrower. In one more it ended in another electronic state, and was 55% higher. A barrier that rests on an extended curve is rough. Searching 47 defects again, with three times the random moves, found a state that was over 0.1 eV lower at 5 of their 154 stable charges (3%), all in oxides.", "definitions": "Q is the mass-weighted distance along the straight line from the higher charge's minimum (x = 0) to the lower's (x = 1). A charge's relaxation energy is its energy at the other's structure above its own minimum. Its phonon energy is from the cell's curvature along Q about that minimum, and its Huang–Rhys factor counts the phonons in its relaxation. A barrier on the curves is the least classical energy at which the two states meet, with the carrier at its band's edge. Tunnelling or a crossing off the line can make a real activation energy far lower, and a repulsive centre's field adds to it. Marcus's is (released − λ)²/4λ, for the mean relaxation energy λ, where the two are within twofold. A capture is inverted if it releases more than the final charge's relaxation energy. Light's energies are vertical ones, between the level and that band's edge. They're given where they lie in the gap and both charges keep the carrier on the defect, and don't show that it glows. A width is at half height, for a Gaussian. It takes one vibration along the line for all those in the cell, and so is narrower than they would give wherever soft and stiff ones both take part. A cross-section is for direct capture by many phonons alone, into one final structure, and is the coefficient over √(3kT/m), with the density-of-states mass. It leaves out capture through excited or hydrogen-like states, other vibrations, Auger capture and light, so a real one can be far larger. The carrier is taken to be in its band, though many oxides trap holes by themselves. A host's atom between the sites, with an empty site beside it, has sometimes just swung aside by about 1 Å, with its bonds whole. A small v is a vacancy.", "notes_with_values_in_HSE06_unless_they_name_another_method": ["Some of these results are doubtful; see the notes after them."], "band_gap_eV": {"HSE06": 1.09, "DD-r²SCAN": 1.1, "HISS": 1.35, "r²SCAN": 0.77}, "level_above_valence_band_eV": {"HSE06": 1.08, "DD-r²SCAN": 1.08, "HISS": 1.29, "r²SCAN": 0.9}, "distance_between_the_minima_u½Å": {"HSE06": 3.38, "DD-r²SCAN": 3.08, "HISS": 3.22, "r²SCAN": 2.96}, "longest_move_of_an_atom_Å": {"HSE06": 0.17, "DD-r²SCAN": 0.15, "HISS": 0.16, "r²SCAN": 0.14}, "states": [{"charge": -1, "net_spin_μB": 1, "structure_in_HSE06": "One Pt lies on a 4-fold site of Si, with 4 Ge at 2.38 to 2.41 Å.", "relaxation_energy_eV": {"HSE06": 0.17, "DD-r²SCAN": 0.15, "HISS": 0.18, "r²SCAN": 0.08}, "phonon_energy_meV": {"HSE06": 11, "DD-r²SCAN": 12, "HISS": 12, "r²SCAN": 11}, "Huang_Rhys_factor": {"HSE06": 15.0, "DD-r²SCAN": 13.0, "HISS": 15.0, "r²SCAN": 7.0}}, {"charge": -2, "net_spin_μB": 0, "structure_in_HSE06": "One Pt lies on a 4-fold site of Si, with 4 Ge at 2.38 Å.", "relaxation_energy_eV": {"HSE06": 0.12, "DD-r²SCAN": 0.11, "HISS": 0.13, "r²SCAN": 0.09}, "phonon_energy_meV": {"HSE06": 9, "DD-r²SCAN": 10, "HISS": 10, "r²SCAN": 9}, "Huang_Rhys_factor": {"HSE06": 13.0, "DD-r²SCAN": 11.0, "HISS": 13.0, "r²SCAN": 9.5}}], "electron_capture": {"reaction": "Pt_Si(-1) + e⁻ → Pt_Si(-2)", "centre": "repulsive", "energy_released_eV": {"HSE06": 0.01, "DD-r²SCAN": 0.01, "HISS": 0.07, "r²SCAN": -0.13}, "barrier_rests_on_an_extended_curve_in": "r²SCAN", "barrier_on_the_curves_eV": {"HSE06": 0.03, "DD-r²SCAN": 0.02, "HISS": 0.01, "r²SCAN": 0.13}, "Marcus's_barrier_eV": {"HSE06": 0.03, "DD-r²SCAN": 0.03, "HISS": 0.01, "r²SCAN": 0.13}, "absorbed_light_that_frees_the_carrier_eV": {"HSE06": 0.17, "DD-r²SCAN": 0.16, "HISS": 0.24}, "direct_multiphonon_cross_section_at_300_K_cm²": {"HSE06": 5.6e-17, "DD-r²SCAN": 5.7e-17, "r²SCAN": 6.9e-18}, "its_range_among_the_hybrids_in_decades": 0.0, "in_HSE06": {"coupling_eV_per_u½Å": 0.013, "coupling_taken_at": "Pt_Si(-1)", "Sommerfeld_factor_at_300_K": 0.045, "coefficient_at_300_K_cm³_per_s": 1.1e-09, "cross_section_cm²": {"150 K": 1.1e-17, "450 K": 9.6e-17}, "its_activation_energy_near_300_K_eV": 0.04}}, "hole_capture": {"reaction": "Pt_Si(-2) + h⁺ → Pt_Si(-1)", "centre": "attractive", "energy_released_eV": {"HSE06": 1.08, "DD-r²SCAN": 1.08, "HISS": 1.29, "r²SCAN": 0.9}, "barrier_rests_on_an_extended_curve_in": "HSE06, DD-r²SCAN, HISS and r²SCAN", "barrier_on_the_curves_eV": {"HSE06": 1.22, "DD-r²SCAN": 1.42, "HISS": 1.65, "r²SCAN": 1.55}, "Marcus's_barrier_eV": {"HSE06": 1.55, "DD-r²SCAN": 1.76, "HISS": 2.07, "r²SCAN": 1.98}, "emitted_light_eV": {"HSE06": 0.92, "DD-r²SCAN": 0.94, "HISS": 1.11}, "its_width_at_0_K_eV": {"HSE06": 0.11, "DD-r²SCAN": 0.1, "HISS": 0.11}, "doubts_on_the_cross_section": "In HSE06 the capture releases over three times its relaxation energy, where one vibration gives far too little, and other routes usually take over. An attractive centre often captures much faster through its hydrogen-like states.", "direct_multiphonon_cross_section_at_300_K_cm²": {"HSE06": "under 1e-24", "DD-r²SCAN": "under 1e-24", "HISS": "under 1e-24", "r²SCAN": "under 1e-24"}, "in_HSE06": {"coupling_eV_per_u½Å": 0.016, "coupling_taken_at": "Pt_Si(-2)", "Sommerfeld_factor_at_300_K": 11.0}}, "agreement_between_methods": {"the_level_lies": {"in the gap's upper half": "HSE06, DD-r²SCAN and HISS", "outside the gap": "r²SCAN"}, "the_lower_barrier_on_the_curves_is": {"the electron's": "HSE06, DD-r²SCAN, HISS and r²SCAN"}, "the_electron's_capture_is": {"not inverted": "HSE06, DD-r²SCAN, HISS and r²SCAN"}, "the_hole's_capture_is": {"inverted": "HSE06, DD-r²SCAN, HISS and r²SCAN"}, "range_of_λ_among_the_hybrids_as_percent_of_its_mean": 18}, "atoms_in_HSE06": {"orbital_that_takes_the_carrier": "By Löwdin's projections at x = 0.5 and one k-point, which can make like atoms differ, it has 21% on Ge4 (mostly p), 18% on Pt1 (mostly d) and 16% on Ge3 (mostly p), and 9% on the half of the atoms that is furthest from the defect.", "bonds_and_near_distances_that_change_most_Å_from_-1_to_-2": ["Ge3–Si1 2.385 → 2.342", "Ge4–Si2 2.385 → 2.342", "Ge4–Pt1 2.412 → 2.377", "Ge3–Pt1 2.412 → 2.377", "Si1–Ge6 2.398 → 2.371", "Ge5–Si2 2.398 → 2.371"], "columns": "atom | place at x = 0, in Å from the defect's middle | move to x = 1, in Å | moments at x = 0 and 1, in μB", "nearest_atoms": ["Pt1 | 0.00 0.00 0.00 | 0.00 0.17 0.00 | 0.27 0.00", "Ge1 | 1.50 -1.08 1.50 | -0.06 0.03 -0.06 | 0.02 0.00", "Ge2 | -1.50 -1.08 -1.50 | 0.06 0.03 0.06 | 0.02 0.00", "Ge3 | 1.37 1.44 -1.37 | 0.08 -0.06 -0.08 | 0.11 0.00", "Ge4 | -1.37 1.44 1.37 | -0.08 -0.06 0.08 | 0.11 0.00", "Si1 | 2.79 0.16 -2.79 | 0.07 0.01 -0.07 | 0.04 0.00", "Si2 | -2.79 0.16 2.79 | -0.07 0.01 0.07 | 0.04 0.00", "Ge5 | -4.17 1.55 4.17 | -0.05 0.01 0.05 | 0.03 0.00", "Ge6 | 4.17 1.55 -4.17 | 0.05 0.01 -0.05 | 0.03 0.00"]}, "curves_in_HSE06": {"columns": "x | Q in u½Å | the cell's energy in eV above its own minimum, of Pt_Si(-1) | of Pt_Si(-2). Brackets mark a point that the curve leaves out, as one charge's electrons are changing their state there or before it, and a dash one that wasn't obtained.", "points": ["-4.01 | -13.56 | 2.558 | –", "-3.13 | -10.60 | 1.568 | –", "-1.80 | -6.09 | 0.524 | (0.848)", "-0.90 | -3.05 | 0.149 | 0.442", "0.00 | 0.00 | 0.000 | 0.119", "0.25 | 0.85 | 0.011 | 0.067", "0.50 | 1.69 | 0.043 | 0.030", "0.75 | 2.54 | 0.095 | 0.007", "1.00 | 3.38 | 0.166 | 0.000", "2.08 | 7.05 | (0.222) | 0.150", "3.13 | 10.58 | – | 0.640", "4.04 | 13.68 | – | 1.433", "4.95 | 16.77 | – | 2.615"]}, "host_crystal": {"primitive_cell_Å": ["2.7734 -2.7734 0.0000", "-2.7734 0.0000 -2.7734", "2.7734 2.7734 0.0000"], "supercell_matrix": [[3, 6, 3], [3, 0, 3], [3, 0, -3]], "nearest_image_Å": 16.6, "means_over_directions_in_HSE06": {"optical_permittivity": 12.37, "static_permittivity": 12.4}, "masses_of_one_band_and_valley_in_HSE06": {"electron": {"density_of_states": 0.33, "harmonic_mean": 0.26}, "hole": {"density_of_states": 0.46, "harmonic_mean": 0.16}}}, "notes_on_the_results": {"notes_with_values_in_HSE06_unless_they_name_another_method": ["The search for starts, in HSE06 or r²SCAN, met a state well under its own lowest Pt_Si(-1), at this charge or another, in which the host had rearranged further or another defect had formed. That state wasn't taken as a start.", "The search's lowest Pt_Si(-1) in HSE06 had three unpaired electrons. A distorted one with a single unpaired electron was chosen by hand instead, as the likelier real state.", "The search for starts, in HSE06 or r²SCAN, met a state well under its own lowest Pt_Si(-2), at this charge or another, in which the host had rearranged further or another defect had formed. That state wasn't taken as a start.", "In the search for starts Pt_Si(-2) had another spin within 0.1 eV, so its spin is undecided.", "In r²SCAN the level lies outside the gap, so one of the two charges would give up its carrier to a band.", "In r²SCAN the carrier changes its orbital on the defect between the minima. The curves keep to one orbital, so barriers beyond that change are less sure."]}, "run_times": ["HSE06 relaxation and search for lower electronic states in our DFT code, 3 runs (216 atoms): 36 to 57 s each on one H200.", "HSE06 in our DFT code: both charges' relaxations, the points of both curves, and the searches for lower electronic states (216 atoms): 522 s on one H200.", "HSE06 relaxation of the perfect supercell, and band edges in the primitive cell, in our DFT code (216 atoms): 20 s on one H200.", "HSE06 electron–phonon couplings with the band edges in our DFT code (216 atoms): 317 s on one H200.", "DD-r²SCAN in our DFT code: both charges' relaxations, the points of both curves, and the searches for lower electronic states (216 atoms): 999 s on one H200.", "DD-r²SCAN relaxation of the perfect supercell, and band edges in the primitive cell, in our DFT code (216 atoms): 24 s on one H200.", "HISS in our DFT code: both charges' relaxations, the points of both curves, and the searches for lower electronic states (216 atoms): 436 s on one H200.", "HISS relaxation of the perfect supercell, and band edges in the primitive cell, in our DFT code (216 atoms): 24 s on one H200.", "r²SCAN in our DFT code: both charges' relaxations, the points of both curves, and the searches for lower electronic states (216 atoms): 5,287 s on 32 vCPUs (AMD EPYC).", "r²SCAN relaxation of the perfect supercell, and band edges in the primitive cell, in our DFT code (216 atoms): 63 s on 32 vCPUs (AMD EPYC)."]}